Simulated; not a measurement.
{"series": "Core levels of the products of the adsorption of the hydrides of Si, P, S and Cl on bare amorphous Al₂O₃", "what_changes": "the element", "about": "These values are gathered from the members' own records, and the series may have further members that aren't given here. A pair of members is compared in the methods that have both. The methods disagree on it if two put it in opposite orders, each by more than any stated margin, and it's otherwise too close to tell if one is within that margin. Signs are counted likewise. A percentage is null where the mean size is within the margin. Agreement between methods doesn't show that they're right.", "quantities": [{"quantity": "shift of the named atom's line from the free molecule's, in eV", "methods_and_checks": ["Plane-wave PAW DFT in VASP 6.6.1, as the difference of total energies with and without a core hole, corrected on a surface for the hole's periodic images. Each functional takes the same structure, which r²SCAN+rVV10 in our DFT code relaxed, mostly from a learned potential's proposal. Each element's binding energies are tied to one measured line, so the functionals' agreement on their size shows little, and it's their changes between members that test them. The runs have a frozen core, and on our test molecules r²SCAN's 2p shifts of Al, Si, P and S were on average 6 to 7% larger than all-electron PySCF's, by up to 0.6 eV, and some metals' were off by as large a share or more. A small shift whose initial- and final-state parts nearly cancel can be off by a larger one. A member with unlike atoms of an element gives the sort that its note names. Unless the quantity names an element, that atom can be of another element from one member to the next, as the one that binds comes first. Outside metals each face has its own zero, its vacuum level, so a change of binding energy between faces includes that of their potentials, and spectra wouldn't show it as it stands. Members can differ in their site and coverage, and their own records have the known errors."], "members": [{"member": "SiH4", "note": "2p3/2 of Si in SiH3, bonded to 3 H, and to O of the surface; counted from free SiH4's Si bonded to 4 H; its sort is unchecked against measurements", "r²SCAN": 0.26, "HSE06": 0.29, "PBEsol": 0.14}, {"member": "H2S", "note": "2p3/2 of S in SH, bonded to H, and to Al of the surface; counted from free H2S's S bonded to 2 H; its sort is unchecked against measurements", "r²SCAN": -2.54, "HSE06": -2.53, "PBEsol": -2.5}, {"member": "HCl", "note": "2p3/2 of Cl, bonded to Al of the surface; counted from free HCl's Cl bonded to H; its sort is unchecked against measurements", "r²SCAN": -3.0, "HSE06": -3.01, "PBEsol": -2.99}], "agreement": {"margin": 0.1, "all methods": {"on_each_member's_sign": {"agree": 3, "disagree": 0}, "on_each_pair's_order": {"agree": 3, "disagree": 0}}, "HSE06 against r²SCAN": {"on_each_member's_sign": {"agree": 3, "disagree": 0}, "on_each_pair's_order": {"agree": 3, "disagree": 0}, "mean_difference": 0.01, "mean_absolute_difference_as_percent_of_the_mean_size": 0.9, "mean_absolute_difference_in_changes_between_members_as_percent_of_their_mean_size": 1.2}, "PBEsol against r²SCAN": {"on_each_member's_sign": {"agree": 3, "disagree": 0}, "on_each_pair's_order": {"agree": 3, "disagree": 0}, "mean_difference": -0.0233, "mean_absolute_difference_as_percent_of_the_mean_size": 2.9, "mean_absolute_difference_in_changes_between_members_as_percent_of_their_mean_size": 4.9}}}, {"quantity": "shift from the substrate's own line, of a surface atom that the species has changed, in eV", "methods_and_checks": ["Plane-wave PAW DFT in VASP 6.6.1, as the difference of total energies with and without a core hole, corrected on a surface for the hole's periodic images. Each functional takes the same structure, which r²SCAN+rVV10 in our DFT code relaxed, mostly from a learned potential's proposal. Each element's binding energies are tied to one measured line, so the functionals' agreement on their size shows little, and it's their changes between members that test them. The runs have a frozen core, and on our test molecules r²SCAN's 2p shifts of Al, Si, P and S were on average 6 to 7% larger than all-electron PySCF's, by up to 0.6 eV, and some metals' were off by as large a share or more. A small shift whose initial- and final-state parts nearly cancel can be off by a larger one. A member with unlike atoms of an element gives the sort that its note names. Unless the quantity names an element, that atom can be of another element from one member to the next, as the one that binds comes first. Outside metals each face has its own zero, its vacuum level, so a change of binding energy between faces includes that of their potentials, and spectra wouldn't show it as it stands. Members can differ in their site and coverage, and their own records have the known errors."], "members": [{"member": "SiH4", "note": "1s of surface O bonded to 2 Al, and to Si of the species; its sort is unchecked against measurements", "r²SCAN": 1.11, "HSE06": 1.09, "PBEsol": 1.1}, {"member": "H2S", "note": "2p3/2 of surface Al bonded to 3 O, and to S of the species; its sort is unchecked against measurements", "r²SCAN": -0.43, "HSE06": -0.43, "PBEsol": -0.36}, {"member": "HCl", "note": "2p3/2 of surface Al bonded to 3 O, and to Cl of the species; its sort is unchecked against measurements", "r²SCAN": -0.08, "HSE06": -0.07, "PBEsol": -0.03}], "agreement": {"margin": 0.1, "all methods": {"on_each_member's_sign": {"agree": 2, "disagree": 0, "too_close_to_tell": 1}, "on_each_pair's_order": {"agree": 3, "disagree": 0}}, "HSE06 against r²SCAN": {"on_each_member's_sign": {"agree": 2, "disagree": 0, "too_close_to_tell": 1}, "on_each_pair's_order": {"agree": 3, "disagree": 0}, "mean_difference": -0.00333, "mean_absolute_difference_as_percent_of_the_mean_size": 1.9, "mean_absolute_difference_in_changes_between_members_as_percent_of_their_mean_size": 1.9}, "PBEsol against r²SCAN": {"on_each_member's_sign": {"agree": 2, "disagree": 0, "too_close_to_tell": 1}, "on_each_pair's_order": {"agree": 3, "disagree": 0}, "mean_difference": 0.0367, "mean_absolute_difference_as_percent_of_the_mean_size": 8.0, "mean_absolute_difference_in_changes_between_members_as_percent_of_their_mean_size": 5.2}}}]}